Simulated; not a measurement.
{"formula": "YSc2MgPt2", "space_group": "P-3m1", "property": "relaxed structure and formation energy", "method": {"name": "r²SCAN", "program": "our DFT code", "known_error": "On alloys and other crystals with few anions or none in our tests, it missed measured formation enthalpies by 0.05 eV per atom and volumes by 1.5% on average. Its competing phases and elements may have used any of our builds. Put on one zero, their energies agreed within 0.13 meV per atom in nine of ten, but about one magnetic run in fifty ended in another state."}, "notes": ["A learned potential took the relaxation's first steps, and DFT finished it. No distortion of lower symmetry was looked for, except any that an order of spins or orbitals brings, so the crystal may be unstable against one.", "The values with spin–orbit coupling rest on a further run, with no atom moved. All the others leave it out. In our tests on six compounds, our DFT code and VASP differed by 0.01 eV per atom on average in the coupling's effect on the formation energy.", "The hull is built from a list of measured and predicted phases of these elements, in the same method. Most of those were relaxed by a learned potential and then loosely by DFT, which in a few left the potential's cell as it was.", "In our tests the cohesive energies of 22 transition metals missed by 0.4 eV per atom on average, and a compound carries its elements' errors in proportion.", "The states at the Fermi level are averaged over about 0.1 eV.", "Our list of phases has no other structure of this formula, so none was compared."], "values": {"formation_energy_eV_per_atom": -0.971, "energy_above_hull_meV_per_atom": 60, "cohesive_energy_eV_per_atom": 5.18, "band_gap_eV": 0.0, "states_at_fermi_level_per_eV_per_atom": 0.66, "unenhanced_sommerfeld_coefficient_mJ_per_K2_per_mol_of_atoms": 1.57, "density_g_per_cm3": 8.03, "volume_Å3_per_atom": 20.44, "magnetic_order": "none", "formation_energy_with_spin_orbit_eV_per_atom": -0.961, "band_gap_with_spin_orbit_eV": 0.0, "states_at_fermi_level_with_spin_orbit_per_eV_per_atom": 0.68, "dimensions_of_bonding": 3, "is_polar": false, "nearest_neighbours_Å": {"Sc–Pt": 2.73, "Sc–Mg": 2.95, "Y–Pt": 3.16}, "neighbours": {"Y": "6 Pt at 3.16 Å, 2 Mg at 3.19 Å and 6 Sc at 3.40 Å", "Sc": "4 Pt (1 at 2.73 and 3 at 2.75 Å), 3 Mg at 2.95 Å, 3 Y at 3.40 Å and 3 Sc at 3.56 Å", "Mg": "6 Sc at 2.95 Å, 6 Pt at 3.15 Å and 2 Y at 3.19 Å", "Pt": "4 Sc (1 at 2.73 and 3 at 2.75 Å), 3 Mg at 3.15 Å and 3 Y at 3.16 Å"}, "lowest_mixture_of_other_formulas": [{"formula": "Sc2Pt", "space_group": "Pnma", "share_of_atoms": 0.5, "formation_energy_eV_per_atom": -1.047, "structure_is_from": "the Materials Project"}, {"formula": "YMgPt", "space_group": "Pnma", "share_of_atoms": 0.5, "formation_energy_eV_per_atom": -1.016, "structure_is_from": "our own calculations"}], "energy_above_that_mixture_meV_per_atom": 60}, "structure": {"cell": {"a": 4.71, "c": 6.382}, "sites": [["Y", "1a", 0, 0, 0], ["Sc", "2d", "1/3", "2/3", 0.3201], ["Mg", "1b", 0, 0, 0.5], ["Pt", "2d", "1/3", "2/3", 0.7477]], "relaxed_in": "r²SCAN", "before_relaxation": {"source": "a calculated one from the Alexandria database", "space_group": "P-3m1", "cell": {"a": 4.738, "c": 6.371}, "sites": [["Y", "1a", 0, 0, 0], ["Sc", "2d", "1/3", "2/3", 0.3207], ["Mg", "1b", 0, 0, 0.5], ["Pt", "2d", "1/3", "2/3", 0.7499]]}}, "notes_on_the_results": {"notes": ["The formation energy is relative to hcp Y (ferromagnetic in r²SCAN, unlike the real metal; the moments lower that metal by about 40 meV per Y atom), hcp Sc (ferromagnetic in r²SCAN, unlike the real metal; the moments lower that metal by about 40 meV per Sc atom), hcp Mg and fcc Pt.", "No lower state came from starting with parallel spins."]}, "run_times": {"relaxation_and_ground_state": ["The learned potential PET-MAD, first guess at the structure, which DFT may not use (6 atoms): 19 s on 4 vCPUs (Intel Xeon).", "Our DFT code, r²SCAN single point, 5 runs (6 atoms): from 7 s (288 k-points, light settings) to 14 s (864 k-points) on 4 vCPUs (AMD EPYC), summing to 48 s.", "Our DFT code, r²SCAN relaxation (6 atoms, 384 k-points, 5 steps): 14 s on 4 vCPUs (AMD EPYC).", "Our DFT code, r²SCAN single point with band energies (6 atoms, 450 k-points, bands at 227 k-points): 21 s on 4 vCPUs (AMD EPYC).", "Our DFT code, r²SCAN single point with density of states (6 atoms, 144 k-points, 1,152-point k-mesh for the density of states): 10 s on 4 vCPUs (AMD EPYC).", "Our DFT code, r²SCAN+SOC single point with density of states (6 atoms, 144 k-points, 1,152-point k-mesh for the density of states): 11 s on 16 vCPUs (AMD EPYC).", "Together these used 10 vCPU-minutes."]}}